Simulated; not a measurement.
{"formula": "CsRbTlSb", "space_group": "Imm2", "property": "Mössbauer parameters", "of": {"nucleus": "121Sb"}, "method": {"name": "r²SCAN+rVV10", "program": "dft", "known_error": "In our tests its isomer shifts missed 16 measured ones by 0.5 mm/s on average, and its quadrupole couplings missed 83 measured ones of various elements, three of them Sb's, by 10% in the median."}, "notes": ["The parameters are for atoms at rest. Velocities are for the γ ray of 37.13 keV. The coupling is eQVzz, for the ground level's tabulated quadrupole moment Q of −543 mb (Stone, IAEA, INDC(NDS)-0833, 2021).", "The isomer shift is against InSb, from the density at the nucleus by a straight line that is fitted to the measured shifts of 16 sites. In our tests that line put InSb itself at +0.47 mm/s, and not at zero. How well it ranks similar crystals hasn't been tested.", "Spin–orbit coupling is left out, which can move the gradients at and beside Tl and Sb. In our tests it moved some heavy elements' by next to nothing, and Bi's in Bi₂Se₃ by over half.", "The remaining notes are on the crystal's structure and ground state.", "With spin–orbit coupling a gap in r²SCAN+rVV10 is usually too narrow, so it needn't be nearer the real one than the gap without."], "caution": "The crystal's structure or ground state is in some doubt; see the notes after the results.", "values": {"sites": {"Sb": {"isomer_shift_mm_per_s": -0.03, "quadrupole_coupling_mm_per_s": -0.23, "Vzz_1e21_V_per_m2": 0.53, "asymmetry": 0.75, "Vzz_axis": "along c"}}}, "structure": {"cell": {"a": 4.642, "b": 6.195, "c": 11.689}, "sites": [["Cs", "2a", 0, 0, 0], ["Rb", "2b", 0, 0.5, 0.1875], ["Tl", "2b", 0, 0.5, 0.767], ["Sb", "2a", 0, 0, 0.4279]], "relaxed_in": "r²SCAN+rVV10", "starting_structure": "a calculated one from the Alexandria database"}, "ground_state": {"method": "r²SCAN+rVV10", "program": "dft", "energy_above_hull_meV_per_atom": 11, "magnetic_order": "none"}, "notes_on_the_results": {"notes": ["By Löwdin's projections, Sb's valence shell holds 1.61 s and 3.79 p electrons, of which the p orbital along the axis of Vzz holds 1.30 electrons, and the two across it 1.24 each on average. These counts move charge from anions to cations, so they compare only between sites with like neighbours, and to about 0.03 electron. In our tests an imbalance of under 0.2 electron followed the gradient poorly. In a few test crystals an s electron was worth about −19 mm/s of shift, and a p electron +1.", "The remaining notes are on the crystal's structure and ground state.", "In r²SCAN+rVV10, a gap as narrow as this crystal's is often half the real one, or less.", "Spin–orbit coupling takes the ground state's density of states at the Fermi level from 0.00 to 0.07 per eV per atom."]}, "run_times": {"this_property": ["r²SCAN+rVV10 single point with electric field gradients (4 atoms, 240 k-points): 19 s on 4 vCPUs (Intel Xeon).", "r²SCAN+rVV10 single point (4 atoms, 240 k-points): 24 s on 4 vCPUs (Intel Xeon).", "Together these used 2.9 vCPU-minutes."]}}